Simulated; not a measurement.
{"formula": "Na2CdSiO4", "space_group": "I-4", "property": "relaxed structure and formation energy", "method": {"name": "r²SCAN", "program": "dft", "known_error": "On oxides and halides in our tests, it missed measured formation enthalpies by 0.07 eV per atom and volumes by 1% on average. Its competing phases and elements may have used any of our builds. Put on one zero, their energies agreed within 0.13 meV per atom in nine of ten, but about one magnetic run in fifty ended in another state."}, "notes": ["A learned potential took the relaxation's first steps, and DFT finished it. No distortion of lower symmetry was looked for, except any that an order of spins or orbitals brings, so the crystal may be unstable against one.", "The hull is built from a list of measured and predicted phases of these elements, in the same method. Most of those were relaxed by a learned potential and then loosely by DFT, which in a few left the potential's cell as it was.", "A label such as Na1 counts that element's sites, in the structure's order.", "The formation energy is relative to bcc Na, hcp Cd, diamond Si and O₂ molecules.", "Our list of phases has no other structure of this formula, so none was compared.", "The gap in r²SCAN is typically 20 to 30% too narrow, by our tests."], "values": {"formation_energy_eV_per_atom": -2.208, "energy_above_hull_meV_per_atom": 23, "cohesive_energy_eV_per_atom": 4.61, "band_gap_eV": 2.99, "gap_is_direct": false, "least_direct_gap_eV": 3.47, "density_g_per_cm3": 3.8, "volume_Å3_per_atom": 13.67, "magnetic_order": "none", "dimensions_of_bonding": 3, "is_polar": false, "nearest_neighbours_Å": {"Si–O": 1.64, "Cd–O": 2.17, "Na–O": 2.25}, "neighbours": {"Na1": "4 O at 2.25 Å [NaO₄ tetrahedron]", "Na2": "4 O at 2.37 Å [NaO₄, with angles of 98 and 135°]", "Cd": "4 O at 2.17 Å [CdO₄ tetrahedron]", "Si": "4 O at 1.64 Å [SiO₄ tetrahedron]", "O": "1 Si at 1.64 Å, 1 Cd at 2.17 Å and 2 Na at 2.25 and 2.37 Å"}, "shortest_distances_of_other_pairs_Å": {"Na–Na": 3.32, "Na–Cd": 3.32, "Na–Si": 3.32, "Cd–Si": 3.32}, "lowest_mixture_of_other_formulas": [{"formula": "Na2SiO3", "space_group": "Cmc2_1", "share_of_atoms": 0.75, "formation_energy_eV_per_atom": -2.555, "structure_is_from": "the Materials Project"}, {"formula": "CdO", "space_group": "Fm-3m", "share_of_atoms": 0.25, "formation_energy_eV_per_atom": -1.257, "structure_is_from": "the Materials Project"}], "energy_above_that_mixture_meV_per_atom": 23}, "structure": {"cell": {"a": 5.03, "c": 8.642}, "sites": [["Na", "2a", 0, 0, 0], ["Na", "2c", 0, 0.5, 0.25], ["Cd", "2b", 0, 0, 0.5], ["Si", "2d", 0, 0.5, 0.75], ["O", "8g", 0.1853, 0.3012, 0.6446]], "relaxed_in": "r²SCAN", "before_relaxation": {"source": "a calculated one from the Alexandria database", "space_group": "I-4", "cell": {"a": 5.087, "c": 8.819}, "sites": [["Na", "2a", 0, 0, 0], ["Na", "2c", 0, 0.5, 0.25], ["Cd", "2b", 0, 0, 0.5], ["Si", "2d", 0, 0.5, 0.75], ["O", "8g", 0.1846, 0.3014, 0.6451]]}}, "notes_on_the_results": {"notes": ["Through its 4 O, each Na shares corners with 4 Na (Na–O–Na 92°), 4 Cd and 4 Si. Through its 4 O, Cd shares corners with 8 Na and 4 Si. Through its 4 O, Si shares corners with 8 Na and 4 Cd.", "No moments survive from a start with parallel spins.", "The band gap is indirect, from the zone-boundary point k = (0.5, 0.5, 0) to Γ. The least direct gap lies at Γ. Here k is in the reciprocal axes of the conventional cell."]}, "run_times": {"relaxation_and_ground_state": ["The learned potential PET-MAD, first guess at the structure, which DFT may not use (8 atoms): 11 s on 4 vCPUs (AMD EPYC).", "r²SCAN single point, 2 runs (8 atoms): 15 s (5×5×5 k-mesh, spin-polarised) and 18 s (432 k-points) on 4 vCPUs (Intel Xeon).", "r²SCAN relaxation (8 atoms, 5×5×5 k-mesh, 5 steps): 14 s on 4 vCPUs (Intel Xeon).", "r²SCAN single point with band energies, 2 runs (8 atoms, 75 k-points): 6 s (bands at 8 k-points) and 16 s (bands at 78 k-points) on 4 vCPUs (Intel Xeon).", "Together these used 5.3 vCPU-minutes."]}}